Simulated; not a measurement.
{"formula": "NiAsTe", "space_group": "P2_1/c", "property": "electric field gradients and quadrupole couplings", "method": {"name": "r²SCAN", "program": "our DFT code", "known_error": "In our tests on 74 crystals, 83 quadrupole couplings of various elements lay typically 10% from the measured ones, and within 25% four times in five, though small ones can be far off."}, "notes": ["The gradients are for atoms at rest. Vzz is the tensor's principal value of largest size. A coupling is the size of eQVzz/h, for the isotope's tabulated quadrupole moment Q (Stone, IAEA, INDC(NDS)-0833, 2021).", "Spin–orbit coupling is left out, which can move the gradients at and beside Te. In our tests it moved some heavy elements' by next to nothing, and Bi's in Bi₂Se₃ by over half.", "The gradient at Ni is less sure than the known error says. In our repeats of gradients over 0.3 × 10²¹ V/m² that passed our other checks, our DFT code's and VASP's sizes differed by over a quarter at 17 of 48 sites of Ni and 12 of 44 of Ir, against 4% of all others."], "caution": "Some of these results are doubtful; see the notes after them.", "values": {"sites": {"Ni": {"Vzz_1e21_V_per_m2": 2.01, "asymmetry": 0.25, "isotope": "61Ni", "quadrupole_coupling_size_MHz": 7.88, "highest_NQR_line_MHz": 3.98}, "As": {"Vzz_1e21_V_per_m2": 17.4, "asymmetry": 0.2, "Vzz_axis": "at 75° to its shortest bond (to Ni)", "isotope": "75As", "quadrupole_coupling_size_MHz": 131, "highest_NQR_line_MHz": 66.0}, "Te": {"Vzz_1e21_V_per_m2": -15.5, "asymmetry": 0.86}}}, "structure": {"cell": {"a": 6.338, "b": 6.064, "c": 6.32, "beta": 105.99}, "sites": [["Ni", "4e", 0.234, 0.0137, 0.2475], ["As", "4e", 0.1314, 0.1347, 0.8677], ["Te", "4e", 0.3491, 0.6281, 0.152]], "relaxed_in": "r²SCAN", "starting_structure": "a calculated one from the Alexandria database"}, "ground_state": {"method": "r²SCAN", "program": "our DFT code", "energy_above_hull_meV_per_atom": 47, "magnetic_order": "none"}, "notes_on_the_results": {"notes": ["By Löwdin's projections, As's p orbital along the axis of Vzz holds 0.98 electrons, and the two across it 1.25 each on average. These counts move charge from anions to cations, so they compare only between sites with like neighbours, and to about 0.03 electron. In our tests such counts followed large changes of a gradient, but not always those of about 10%.", "At Ni and Te, a coarser mesh of k-points may change the gradient by up to a quarter, or by 0.04 × 10²¹ V/m² where it is small.", "Where the asymmetry is near 1, Vzz's sign and axis say little."]}, "run_times": {"this_property": ["Our DFT code, r²SCAN single point with electric field gradients, 2 runs (12 atoms): 18 s (392 k-points) and 41 s (840 k-points) on 16 vCPUs (AMD EPYC).", "Our DFT code, r²SCAN single point (12 atoms, 392 k-points): 31 s on 16 vCPUs (AMD EPYC).", "Together these used 24 vCPU-minutes."]}}